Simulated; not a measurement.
{"formula": "Rb3YCl6", "space_group": "C2/c", "property": "Bader charges", "method": {"name": "r²SCAN+rVV10, with Bader's analysis of the density", "program": "our DFT code", "known_error": "In our tests on over 100 crystals, our DFT code's and VASP's mean charges of an element differed by 0.01 e in the median, and by about 0.3 e at most, in perchlorates, where our DFT code's match a calculation with all the electrons."}, "notes": ["A Bader charge is not an oxidation state: in a salt it's usually smaller, and in an alloy it also counts how the atoms share the space.", "Our own script averages the atoms' charges, and gives any maximum of the density on a bond between two like atoms of a non-metal or metalloid to those atoms.", "The remaining notes are on the crystal's structure and ground state.", "The gap of a halide in r²SCAN+rVV10 is typically 25 to 35% too narrow, by our tests."], "caution": "The crystal's structure or ground state is in some doubt; see the notes after the results.", "values": {"mean_charges_e": {"Rb": 0.87, "Y": 2.17, "Cl": -0.8}, "mean_basin_volumes_Å3": {"Rb": 28.1, "Y": 13.8, "Cl": 34.7}}, "structure": {"cell": {"a": 25.688, "b": 7.802, "c": 12.539, "beta": 99.15}, "sites": [["Rb", "8f", 0.0494, 0.2198, 0.9264], ["Rb", "8f", 0.1554, 0.1833, 0.6451], ["Rb", "8f", 0.1608, 0.3204, 0.2991], ["Y", "4c", 0.25, 0.25, 0], ["Y", "4e", 0, 0.2969, 0.25], ["Cl", "8f", 0.0567, 0.271, 0.4409], ["Cl", "8f", 0.0607, 0.0616, 0.1802], ["Cl", "8f", 0.0608, 0.4503, 0.7031], ["Cl", "8f", 0.1724, 0.0412, 0.9199], ["Cl", "8f", 0.1737, 0.4583, 0.0324], ["Cl", "8f", 0.2497, 0.112, 0.1927]], "relaxed_in": "r²SCAN+rVV10", "starting_structure": "a calculated one from the Materials Project"}, "ground_state": {"method": "r²SCAN+rVV10", "program": "our DFT code", "energy_above_hull_meV_per_atom": 0, "magnetic_order": "none"}, "notes_on_the_results": {"notes": ["The remaining notes are on the crystal's structure and ground state.", "Learned potentials relaxed some other structures of this formula and put them higher, and DFT didn't calculate them, so one may still be lower."]}, "run_times": {"this_property": ["Our DFT code, r²SCAN+rVV10 single point with Bader charges (40 atoms, 36 k-points): 46 s on 16 vCPUs (AMD EPYC)."]}}